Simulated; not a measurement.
{"formula": "Zr5Sb3S", "space_group": "P6_3/mcm", "property": "dilute substitutional solute", "of": {"solute": "Hf"}, "method": {"name": "r²SCAN supercell, relaxed in a fixed cell and corrected for its strain", "program": "dft", "known_error": "In pure non-magnetic metals, plain r²SCAN missed 22 measured heats of solution by 0.13 eV on average and up to 0.5, 32 changes of volume by 0.6 Å³ and up to 3.8, with transition metals' the worst, and 18 bindings with a vacancy by 0.07 eV and up to 0.2, and all three heats at saturation were 0.3 to 0.7 eV too high; no compound was checked."}, "notes": ["One atom of Hf took the place of one of Zr or Sb or S in a supercell of 54 atoms that repeats every 10.4 Å, and the atoms were relaxed in the fixed cell. Each of four unlike sites was calculated.", "An element's sites are numbered in the order in which the structure lists them.", "The values leave out spin–orbit coupling."], "values": {"replaces": "Zr", "site": ["Zr", "4d", "1/3", "2/3", 0], "heat_of_solution_from_its_element_eV": -0.52, "chemical_potential_of_the_replaced_atom_for_that_heat_from_its_element_eV": -0.96, "heat_of_solution_at_saturation_eV": 0.07, "change_of_volume_Å3_per_solute_atom": -1.3}, "structure": {"cell": {"a": 8.463, "c": 6.089}, "sites": [["Zr", "4d", "1/3", "2/3", 0], ["Zr", "6g", 0.2507, 0, 0.25], ["Sb", "6g", 0.6022, 0, 0.25], ["S", "2b", 0, 0, 0]], "relaxed_in": "r²SCAN", "starting_structure": "a calculated one from the Materials Project"}, "ground_state": {"method": "r²SCAN", "program": "dft", "energy_above_hull_meV_per_atom": 0, "magnetic_order": "none"}, "notes_on_the_results": {"notes": ["Its heat of solution on Zr1 is −0.52 eV, counted from hcp Hf (space group P6_3/mmc), so dissolving it gives off heat. That is for the growth of the host that favours the solute most, with a chemical potential, counted from the element at 0 K, of −0.96 eV for Zr, in equilibrium with solid ZrS (structure by analogy) and solid ZrSb from the Materials Project. The heat would be −0.41 eV on Zr2, 1.01 eV on Sb and 2.41 eV on S, in the growth that favours each. So those differences needn't be site preferences. The Hf prefers the site of Zr1 to that of Sb by 1.83 eV where the host is grown poorest in Zr, and the site of Zr1 to that of Sb by 1.30 eV where it is poorest in Sb or S. At saturation the heat on Zr1 is 0.07 eV, with chemical potentials, counted from the elements at 0 K, of −0.49 eV for Hf and −0.87 eV for Zr, in equilibrium with solid Zr₁₀Sb₇ from our own calculations, solid HfS from the Materials Project and solid HfZr₂Sb₃ from our own calculations. That heat depends on how stable solid Zr₁₀Sb₇ and solid HfZr₂Sb₃ really are, for which only a predicted structure was used. The higher the heat at saturation, the less dissolves.", "With the Hf on Zr1, relaxing moves the nearest atoms: 6 Sb by 0.01 Å inwards; 8 Zr by 0.01 Å inwards. The Hf stays on the site, and as nearest neighbours has 6 Sb at 3.00 Å and 8 Zr at 3.03 to 3.56 Å. By the cell's stress and the host's bulk modulus, each atom of Hf would shrink the crystal by 1.3 Å³, or 6% of a mean atom's volume. This state has no moments, and no run started with one on the solute.", "On Zr2 the Hf would change the volume by −1.4 Å³, and has 2 S at 2.58 Å and 3 Sb at 2.95 Å. On Sb it would change the volume by +5.1 Å³, and has 9 Zr at 2.95 to 3.29 Å and 2 Sb at 3.19 Å. On S it would change the volume by +8.9 Å³, and has 2 S at 2.70 Å and 6 Zr at 2.81 Å.", "No site between the atoms was calculated. Each cell was relaxed again after the Hf had been pushed 0.3 Å off its place, so that no symmetry could hold it. That gained no more than 0.02 eV. A lower form may still have been missed. Zero-point motion and the entropy of vibrations are left out."]}, "run_times": {"this_property": ["Choice of a supercell: 3 s on 16 vCPUs (AMD EPYC).", "r²SCAN single point, 11 runs: from 18 s (18 atoms, 384 k-points) to 2.6 min (54 atoms, 128 k-points) on 16 vCPUs (AMD EPYC), summing to 13 min.", "r²SCAN relaxation in a fixed cell, 12 runs (54 atoms, 3×3×3 k-mesh): from 29 s (3 steps) to 2.7 min (7 steps) on 16 vCPUs (AMD EPYC), summing to 14 min.", "Together these used 7.4 vCPU-hours.", "Its runs, timed or not, include those on the perfect crystal, but not any shared ones behind its elements' energies and its competing phases."]}}